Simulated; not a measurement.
{"formula": "ScAu2", "space_group": "I4/mmm", "property": "relaxed structure and ground state", "method": {"name": "BEEF-vdW", "program": "VASP 6.6.1", "in_general": "The crystal is relaxed with density functional theory in VASP, a plane-wave PAW code, using BEEF-vdW, a nonlocal van der Waals functional that was trained on molecules, solids and surfaces, with spin. DFT starts from a learned potential's guess (PET-MAD or PET-OMat) where that lies near the starting structure, and from the starting structure too where the guess goes far. A few collinear magnetic orders are tried wherever a moment survives, and the relaxation keeps the starting symmetry unless such an order lowers it. All this is at 0 K, for perfectly ordered crystals, without zero-point energy, spin–orbit coupling or a Hubbard U. VASP gives the energies, forces and stresses, and our own optimiser moves the atoms and the cell, with the stress corrected for the finite cutoff."}, "values": {"volume_Å3_per_atom": 19.16, "density_g_per_cm3": 12.68, "formation_energy_eV_per_atom": -0.774, "band_gap_eV": 0.0, "magnetic_order": "none"}, "structure": {"cell": {"a": 3.591, "c": 8.915}, "sites": [["Sc", "2a", 0, 0, 0], ["Au", "4e", 0, 0, 0.3378]], "relaxed_in": "BEEF-vdW", "starting_structure": "a calculated one from the Materials Project", "before_relaxation": {"space_group": "I4/mmm", "cell": {"a": 3.544, "c": 8.777}, "sites": [["Sc", "2a", 0, 0, 0], ["Au", "4e", 0, 0, 0.3369]]}}, "notes_on_the_results": {"notes": ["Relaxed ScAu₂: space group I4/mmm, 3 atoms in the primitive cell, 19.16 Å³ per atom, 12.68 g/cm³", "Neighbours: Sc has 10 Au (8 at 2.92 and 2 at 3.01 Å) and 4 Sc at 3.59 Å. Au has 5 Au (1 at 2.89 and 4 at 2.98 Å) and 5 Sc (4 at 2.92 and 1 at 3.01 Å).", "Formation energy: −0.774 eV per atom, from hcp Sc (space group P6_3/mmc, ferromagnetic in BEEF-vdW, unlike the real metal) and fcc Au (space group Fm-3m).", "Magnetism: no moments. No lower state came from starting with parallel spins.", "Band gap (BEEF-vdW): none, so it is a metal. The density of states at the Fermi level, averaged over about 0.1 eV, is 0.38 per eV per atom."]}, "run_times": {"this_calculation": ["VASP, BEEF-vdW single point, 3 runs (3 atoms, light settings): from 27 s (400 k-points) to 36 s (400 k-points, spin-polarised) on 16 vCPUs (AMD EPYC), summing to 98 s.", "The learned potential PET-OMat, finite-difference Hessian to precondition DFT's relaxation, 2 runs (3 atoms): 8 to 9 s each on 4 vCPUs (AMD EPYC).", "VASP, BEEF-vdW relaxation, 2 runs (3 atoms, 3 steps): 82 s (400 k-points) and 2.6 min (1,944 k-points) on 16 vCPUs (AMD EPYC).", "VASP, BEEF-vdW single point with band energies (3 atoms, 864 k-points, bands at 184 k-points): 70 s on 16 vCPUs (AMD EPYC).", "Together these used 1.8 vCPU-hours."]}}